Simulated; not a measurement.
{"material": "amorphous Ta₁O₂.₁₄N₀.₂₄ on monolayer WSe₂", "family": "amorphous insulators on monolayer channels", "design": {"channel": "WSe2", "host": "Ta", "guest": null, "share": 0.4, "nitrogen": 0.1}, "what": "one periodic stack of amorphous Ta₁O₂.₁₄N₀.₂₄ and monolayer WSe₂, with two interfaces", "formula": "Ta35W12H8N9O78Se24", "method": "A stack is periodic, with one perfect trigonal prismatic sheet of 12 formula units between the two faces of a film of the insulator. The film was melted and quenched alone by the learned potential PET-MAD, with every mass set to 25 u, and four hydrogens on each face, which extra anions balance (two H₂O in an oxide). Restraints kept it within 21 Å, the anions apart, and each hydrogen on an anion near its face. That potential, with D3's dispersion, laid the sheet on the film and set the stack's height. Then r²SCAN+rVV10 relaxed its atoms for up to about eight steps at Γ, and r²SCAN at one other k-point lined up the sheet and the film's middle by the potentials at their atoms. The insulator's edges are medians over 6 cells of the glass alone, which PET-MAD quenched and r²SCAN relaxed. They are from PBE0 with 1/ε∞ of exact exchange, in one snapshot of PET-MAD's zero-point and 300 K vibrations. The sheet is cut from the 2H crystal, as r²SCAN+rVV10 relaxes that. Its edges are the free sheet's in HSE06, each moved as spin–orbit coupling moves r²SCAN's. The code is our DFT code, but for the crystal, the spin–orbit shifts and the glass's ε∞, which are VASP's.", "check_against_measurements": {"summary": "This method failed its check, against 20 barriers for holes by photoemission on MoS₂ and WS₂ of one or more layers. A change of insulator was 1.31 eV off (root mean square), where 0.5 was allowed and predicting no change gives 1.28. The values were 1.0 eV off, and the worst, one each of TiO₂ and ZnO, 2.5 eV. Three changes of channel on silica were 0.95 eV off, against 0.57. Six conduction edges by internal photoemission were from 0.4 eV too low to 1.4 eV too high. These figures are from before hydrogen was tethered to the anions in the melt. The channel's gap, which the barrier for electrons subtracts, is unchecked, as are the density, the permittivity and the bonds.", "properties": {}}, "caveats": ["The barriers rest on the dipoles of the film's faces, which the potential and the assumed amount of hydrogen set, and the standard errors leave that out. The potential feels no long-range field, and nothing keeps a film unpolarised. So a stack's barriers are for the film's middle, between faces whose own can differ by 2 eV. An insulator that is grown on a sheet may meet it quite differently, and its screening of the sheet's gap isn't included.", "A stack has a gap if r²SCAN gives it over 0.3 eV at its one k-point. The others are averaged in, and the mean is unsound if they are the majority.", "By our own rule, a cell is partly crystallised if its cations' strongest Bragg peak is over half a perfect crystal's. Glassy ones have 0.15 to 0.4 of it, and some lie between.", "The hybrid's gaps of these glasses can miss those of real films by about 2 eV either way. Silica's is 9.9 eV against a measured 8.9 (Afanas'ev and Stesmans, 2000).", "The quick quench leaves defects in some films, such as molecules of water, or silicon with under four anions."], "this_stack": {"electron_barrier_ev": 0.071, "hole_barrier_ev": 2.952, "r2scan_gap_at_one_k_point_ev": 1.42}, "mean_of_all_stacks": {"electron_barrier_ev": 0.1, "hole_barrier_ev": 2.92, "percent_with_a_gap": 93.75}, "partly_crystallised": false, "strongest_bragg_peak_of_the_cations": 0.344, "closest_pair_across_without_hydrogen": {"atoms": "Se–O", "angstrom": 3.1}, "hydrogens_on_no_anion": 0, "oxygens_with_two_or_more_hydrogens": 1, "quench_ps": 14.1, "structure_from_learned_potential": {"lattice_angstrom": [[11.424, 0.0, 0.0], [-5.712, 9.894, 0.0], [0.0, 0.0, 27.167]], "sites_fractional": [["W", 0.1571, 0.6537, 0.0685], ["Se", 0.8253, 0.32, 0.0075], ["Se", 0.8236, 0.3207, 0.1301], ["W", 0.3247, 0.9879, 0.0687], ["Se", 0.9901, 0.6538, 0.0078], ["Se", 0.9889, 0.6525, 0.1292], ["W", 0.1592, 0.1538, 0.0701], ["Se", 0.8243, 0.8212, 0.0082], ["Se", 0.8238, 0.8197, 0.1306], ["W", 0.3246, 0.4877, 0.069], ["Se", 0.9927, 0.1531, 0.01], ["Se", 0.9916, 0.1543, 0.131], ["W", 0.4917, 0.8208, 0.0687], ["Se", 0.1573, 0.4869, 0.0078], ["Se", 0.158, 0.4885, 0.1302], ["W", 0.4912, 0.3209, 0.0688], ["Se", 0.1575, 0.9873, 0.008], ["Se", 0.1579, 0.9858, 0.1306], ["W", 0.657, 0.6538, 0.069], ["Se", 0.3238, 0.3202, 0.008], ["Se", 0.3257, 0.3219, 0.1306], ["W", 0.824, 0.9869, 0.0699], ["Se", 0.4909, 0.654, 0.0075], ["Se", 0.4909, 0.6544, 0.1302], ["W", 0.6576, 0.154, 0.0688], ["Se", 0.3242, 0.8204, 0.0074], ["Se", 0.325, 0.8209, 0.1293], ["W", 0.8228, 0.4864, 0.0685], ["Se", 0.4913, 0.1542, 0.0074], ["Se", 0.4912, 0.1544, 0.13], ["W", 0.9905, 0.8204, 0.069], ["Se", 0.6572, 0.4877, 0.0073], ["Se", 0.6575, 0.4874, 0.1302], ["W", 0.9914, 0.3208, 0.0696], ["Se", 0.6591, 0.9877, 0.0079], ["Se", 0.657, 0.9877, 0.1304], ["Ta", 0.1179, 0.3211, 0.7365], ["O", 0.6162, 0.7679, 0.4326], ["N", 0.2597, 0.5784, 0.8733], ["Ta", 0.3273, 0.7776, 0.7301], ["Ta", 0.962, 0.8388, 0.8316], ["O", 0.7317, 0.7494, 0.342], ["Ta", 0.1427, 0.6429, 0.8467], ["Ta", 0.5531, 0.8703, 0.4639], ["O", 0.5427, 0.4828, 0.3331], ["O", 0.1516, 0.3568, 0.3701], ["Ta", 0.0344, 0.4277, 0.5795], ["O", 0.5854, 0.2428, 0.6537], ["Ta", 0.8815, 0.7365, 0.4683], ["O", 0.0311, 0.8505, 0.5513], ["O", 0.1566, 0.7159, 0.7044], ["O", 0.0319, 0.266, 0.5769], ["Ta", 0.6541, 0.0326, 0.7078], ["O", 0.7545, 0.9081, 0.8502], ["N", 0.97, 0.7052, 0.3107], ["O", 0.3785, 0.7447, 0.4727], ["O", 0.5502, 0.82, 0.2706], ["O", 0.9874, 0.1102, 0.3928], ["O", 0.2235, 0.1444, 0.562], ["O", 0.6269, 0.3178, 0.5383], ["O", 0.1994, 0.9343, 0.6194], ["O", 0.5087, 0.646, 0.8011], ["O", 0.8714, 0.229, 0.481], ["O", 0.0408, 0.065, 0.6382], ["O", 0.3303, 0.2497, 0.6484], ["O", 0.2317, 0.1615, 0.3902], ["O", 0.2257, 0.8233, 0.5123], ["O", 0.7378, 0.2043, 0.7346], ["O", 0.6689, 0.6821, 0.732], ["O", 0.1328, 0.7118, 0.2257], ["O", 0.3986, 0.7717, 0.5982], ["Ta", 0.2295, 0.9753, 0.5486], ["O", 0.1022, 0.2137, 0.4725], ["O", 0.7837, 0.1774, 0.8348], ["O", 0.9879, 0.6472, 0.6242], ["O", 0.0774, 0.7829, 0.8133], ["O", 0.991, 0.2188, 0.2937], ["O", 0.9855, 0.4745, 0.8309], ["O", 0.5761, 0.047, 0.4968], ["O", 0.1391, 0.5464, 0.5297], ["O", 0.8205, 0.0302, 0.696], ["O", 0.2161, 0.0339, 0.4799], ["O", 0.5875, 0.9949, 0.4041], ["O", 0.2914, 0.2738, 0.3095], ["Ta", 0.0536, 0.6117, 0.2841], ["N", 0.5403, 0.4187, 0.7345], ["O", 0.1425, 0.3195, 0.6706], ["O", 0.6094, 0.8738, 0.5312], ["O", 0.6902, 0.1562, 0.5769], ["O", 0.1542, 0.5426, 0.6324], ["O", 0.4564, 0.9596, 0.7208], ["O", 0.29, 0.7397, 0.7961], ["O", 0.927, 0.921, 0.4773], ["Ta", 0.5378, 0.9576, 0.5755], ["Ta", 0.8975, 0.3077, 0.3124], ["O", 0.7831, 0.6802, 0.813], ["Ta", 0.222, 0.5617, 0.3702], ["O", 0.6309, 0.9067, 0.76], ["Ta", 0.9234, 0.8218, 0.3404], ["Ta", 0.6577, 0.1707, 0.3802], ["Ta", 0.858, 0.3244, 0.7902], ["O", 0.1068, 0.1407, 0.7369], ["O", 0.8675, 0.3938, 0.5473], ["O", 0.2905, 0.4305, 0.762], ["Ta", 0.4216, 0.3137, 0.3644], ["O", 0.0026, 0.8609, 0.4034], ["Ta", 0.012, 0.8173, 0.6223], ["O", 0.7044, 0.2028, 0.3086], ["O", 0.021, 0.4847, 0.343], ["O", 0.6738, 0.2704, 0.4393], ["O", 0.4106, 0.0139, 0.5671], ["Ta", 0.7132, 0.3343, 0.6013], ["O", 0.0264, 0.9963, 0.3116], ["Ta", 0.5084, 0.3597, 0.6658], ["Ta", 0.3604, 0.6022, 0.6254], ["O", 0.4553, 0.5093, 0.6642], ["Ta", 0.1133, 0.1839, 0.335], ["Ta", 0.0044, 0.2795, 0.4313], ["O", 0.8889, 0.3908, 0.6365], ["N", 0.2382, 0.6415, 0.3048], ["N", 0.3898, 0.6657, 0.6996], ["O", 0.7388, 0.3978, 0.7978], ["O", 0.1144, 0.6991, 0.9037], ["O", 0.2125, 0.7011, 0.4054], ["N", 0.0103, 0.4166, 0.734], ["O", 0.7481, 0.6346, 0.4226], ["Ta", 0.4659, 0.5575, 0.7343], ["Ta", 0.6845, 0.7962, 0.791], ["O", 0.6047, 0.9812, 0.6417], ["Ta", 0.9682, 0.9991, 0.7036], ["O", 0.9931, 0.8513, 0.692], ["O", 0.8835, 0.9103, 0.7709], ["O", 0.5137, 0.219, 0.363], ["Ta", 0.683, 0.6373, 0.5843], ["Ta", 0.7108, 0.2318, 0.5032], ["O", 0.4068, 0.6084, 0.3757], ["O", 0.473, 0.4325, 0.4194], ["O", 0.9881, 0.2265, 0.7927], ["Ta", 0.7267, 0.5327, 0.7609], ["O", 0.756, 0.6515, 0.5214], ["O", 0.5291, 0.6481, 0.587], ["Ta", 0.0912, 0.058, 0.445], ["N", 0.8542, 0.249, 0.3828], ["O", 0.9472, 0.7909, 0.8978], ["O", 0.9946, 0.6604, 0.4688], ["O", 0.9494, 0.1788, 0.9055], ["O", 0.8188, 0.7822, 0.6166], ["Ta", 0.177, 0.2358, 0.6077], ["O", 0.2835, 0.4335, 0.5906], ["N", 0.6541, 0.4738, 0.6167], ["N", 0.8543, 0.5544, 0.7153], ["Ta", 0.1698, 0.6693, 0.4751], ["Ta", 0.9985, 0.541, 0.6858], ["O", 0.1055, 0.4706, 0.4391], ["Ta", 0.5826, 0.6129, 0.3868], ["Ta", 0.9027, 0.0926, 0.8442], ["O", 0.0311, 0.0311, 0.8468], ["O", 0.9241, 0.436, 0.2589], ["H", 0.5946, 0.9148, 0.2782], ["H", 0.6017, 0.7874, 0.2882], ["H", 0.3297, 0.7052, 0.2893], ["H", 0.2092, 0.7301, 0.2054], ["H", 0.3283, 0.5688, 0.8527], ["H", 0.9055, 0.2273, 0.9167], ["H", 0.2694, 0.5621, 0.9093], ["H", 0.0059, 0.7521, 0.9075]]}, "structure_after_r2scan": {"lattice_angstrom": [[11.424, 0.0, 0.0], [-5.712, 9.894, 0.0], [0.0, 0.0, 27.167]], "sites_fractional": [["W", 0.1476, 0.6267, 0.0718], ["Se", 0.8158, 0.2933, 0.0106], ["Se", 0.815, 0.2937, 0.1334], ["W", 0.3152, 0.961, 0.0719], ["Se", 0.981, 0.6272, 0.0104], ["Se", 0.9798, 0.6257, 0.133], ["W", 0.1492, 0.127, 0.0728], ["Se", 0.815, 0.7945, 0.0109], ["Se", 0.8154, 0.7935, 0.134], ["W", 0.3152, 0.4608, 0.0723], ["Se", 0.9831, 0.1262, 0.0117], ["Se", 0.9825, 0.1277, 0.1343], ["W", 0.483, 0.7941, 0.072], ["Se", 0.1485, 0.4603, 0.0105], ["Se", 0.1484, 0.4611, 0.1337], ["W", 0.4822, 0.2943, 0.0722], ["Se", 0.1484, 0.9608, 0.0106], ["Se", 0.1486, 0.9597, 0.1339], ["W", 0.6487, 0.6273, 0.0723], ["Se", 0.3148, 0.2936, 0.0109], ["Se", 0.3161, 0.2947, 0.1339], ["W", 0.8155, 0.9606, 0.0728], ["Se", 0.4821, 0.6271, 0.0107], ["Se", 0.4821, 0.6274, 0.1337], ["W", 0.6485, 0.1267, 0.072], ["Se", 0.3155, 0.7939, 0.0105], ["Se", 0.3158, 0.7939, 0.1327], ["W", 0.8145, 0.4601, 0.0717], ["Se", 0.482, 0.1275, 0.0106], ["Se", 0.4822, 0.1274, 0.1335], ["W", 0.9817, 0.7939, 0.0721], ["Se", 0.6482, 0.4609, 0.0104], ["Se", 0.649, 0.4605, 0.1337], ["W", 0.9825, 0.2937, 0.0723], ["Se", 0.6498, 0.9606, 0.0106], ["Se", 0.6485, 0.9608, 0.1339], ["Ta", 0.1148, 0.3181, 0.7359], ["O", 0.6205, 0.7628, 0.4345], ["N", 0.2516, 0.5851, 0.8665], ["Ta", 0.3292, 0.7936, 0.7265], ["Ta", 0.9542, 0.848, 0.8333], ["O", 0.7282, 0.7509, 0.3383], ["Ta", 0.1425, 0.6618, 0.8424], ["Ta", 0.5648, 0.872, 0.4654], ["O", 0.5436, 0.4848, 0.3303], ["O", 0.1622, 0.3593, 0.3713], ["Ta", 0.0494, 0.4225, 0.5812], ["O", 0.5921, 0.2627, 0.6475], ["Ta", 0.9133, 0.7647, 0.4718], ["O", 0.023, 0.8377, 0.5462], ["O", 0.1547, 0.7241, 0.7028], ["O", 0.0148, 0.2447, 0.5747], ["Ta", 0.6564, 0.0511, 0.7049], ["O", 0.7444, 0.9299, 0.846], ["N", 0.9702, 0.7016, 0.3209], ["O", 0.3892, 0.7512, 0.475], ["O", 0.5426, 0.8442, 0.2816], ["O", 0.002, 0.1168, 0.3969], ["O", 0.2096, 0.1321, 0.5626], ["O", 0.653, 0.3425, 0.5328], ["O", 0.1811, 0.9209, 0.619], ["O", 0.502, 0.6585, 0.796], ["O", 0.881, 0.2298, 0.4798], ["O", 0.0293, 0.0484, 0.6357], ["O", 0.3303, 0.2649, 0.6427], ["O", 0.2498, 0.1761, 0.3939], ["O", 0.2335, 0.8203, 0.5167], ["O", 0.7313, 0.226, 0.7285], ["O", 0.6678, 0.6926, 0.7305], ["O", 0.133, 0.7264, 0.2325], ["O", 0.4073, 0.7835, 0.5978], ["Ta", 0.2307, 0.9681, 0.55], ["O", 0.123, 0.2321, 0.4745], ["O", 0.7946, 0.2058, 0.8232], ["O", 0.9611, 0.6458, 0.6276], ["O", 0.0763, 0.8037, 0.8124], ["O", 0.0031, 0.217, 0.2952], ["O", 0.9795, 0.5004, 0.8233], ["O", 0.5831, 0.0487, 0.4995], ["O", 0.1428, 0.5455, 0.5301], ["O", 0.8325, 0.0599, 0.6989], ["O", 0.2352, 0.0389, 0.4829], ["O", 0.6001, 0.9958, 0.4068], ["O", 0.2971, 0.2632, 0.3101], ["Ta", 0.0549, 0.6148, 0.2879], ["N", 0.5437, 0.4338, 0.7274], ["O", 0.1171, 0.3008, 0.6684], ["O", 0.6225, 0.8792, 0.5333], ["O", 0.6923, 0.1702, 0.5763], ["O", 0.1578, 0.5571, 0.6337], ["O", 0.4581, 0.9753, 0.7148], ["O", 0.2942, 0.7623, 0.7925], ["O", 0.946, 0.9453, 0.4817], ["Ta", 0.5475, 0.9694, 0.5739], ["Ta", 0.9079, 0.3064, 0.3119], ["O", 0.7747, 0.6909, 0.8124], ["Ta", 0.2303, 0.5647, 0.3705], ["O", 0.6283, 0.917, 0.7545], ["Ta", 0.9179, 0.8085, 0.3535], ["Ta", 0.6675, 0.1692, 0.3803], ["Ta", 0.8489, 0.359, 0.7819], ["O", 0.1095, 0.1366, 0.7345], ["O", 0.8829, 0.3946, 0.5463], ["O", 0.2928, 0.4339, 0.7545], ["Ta", 0.4352, 0.3173, 0.3638], ["O", 0.0363, 0.8833, 0.4116], ["Ta", 0.9907, 0.8179, 0.6202], ["O", 0.7167, 0.1949, 0.309], ["O", 0.0321, 0.485, 0.3438], ["O", 0.6815, 0.2672, 0.4393], ["O", 0.4131, 0.0201, 0.5703], ["Ta", 0.7285, 0.3583, 0.5967], ["O", 0.0276, 0.9872, 0.3222], ["Ta", 0.5101, 0.3726, 0.659], ["Ta", 0.359, 0.6103, 0.6218], ["O", 0.4565, 0.5256, 0.658], ["Ta", 0.1201, 0.1766, 0.3364], ["Ta", 0.0194, 0.2855, 0.4314], ["O", 0.901, 0.398, 0.6344], ["N", 0.2421, 0.6478, 0.3064], ["N", 0.3909, 0.6789, 0.6966], ["O", 0.713, 0.4055, 0.8015], ["O", 0.1129, 0.7095, 0.9004], ["O", 0.2259, 0.7058, 0.4066], ["N", 0.0122, 0.4189, 0.7313], ["O", 0.7976, 0.6836, 0.414], ["Ta", 0.4661, 0.5715, 0.7294], ["Ta", 0.6797, 0.8101, 0.79], ["O", 0.62, 0.9923, 0.6394], ["Ta", 0.9605, 0.0011, 0.7041], ["O", 0.9603, 0.8384, 0.6896], ["O", 0.877, 0.9169, 0.7698], ["O", 0.5291, 0.2246, 0.3612], ["Ta", 0.6691, 0.6407, 0.5725], ["Ta", 0.726, 0.2367, 0.5033], ["O", 0.4174, 0.6135, 0.3738], ["O", 0.5019, 0.4445, 0.4181], ["O", 0.0178, 0.2405, 0.7968], ["Ta", 0.7215, 0.5433, 0.76], ["O", 0.7533, 0.6576, 0.5116], ["O", 0.5016, 0.6273, 0.5742], ["Ta", 0.1144, 0.0739, 0.449], ["N", 0.8653, 0.254, 0.383], ["O", 0.9401, 0.7917, 0.898], ["O", 0.0099, 0.6686, 0.4694], ["O", 0.9345, 0.1973, 0.9062], ["O", 0.8011, 0.7849, 0.6066], ["Ta", 0.159, 0.2232, 0.6064], ["O", 0.2474, 0.4309, 0.5898], ["N", 0.6551, 0.4885, 0.6095], ["N", 0.8565, 0.5389, 0.7229], ["Ta", 0.1791, 0.6697, 0.476], ["Ta", 0.003, 0.5465, 0.6842], ["O", 0.1183, 0.4772, 0.4395], ["Ta", 0.5901, 0.6204, 0.3834], ["Ta", 0.9002, 0.116, 0.8445], ["O", 0.0133, 0.0349, 0.8494], ["O", 0.93, 0.439, 0.2615], ["H", 0.5938, 0.9361, 0.2697], ["H", 0.6101, 0.82, 0.29], ["H", 0.3331, 0.7219, 0.2933], ["H", 0.2142, 0.7576, 0.2132], ["H", 0.3239, 0.5803, 0.8464], ["H", 0.9061, 0.2607, 0.916], ["H", 0.2577, 0.5648, 0.9024], ["H", 0.0001, 0.7535, 0.9069]]}, "definitions": "The barrier for holes is the channel's valence edge less the insulator's, and that for electrons is the insulator's conduction edge less the channel's. By our own rule, the glass's valence edge passes over one filled level for every 20 anions, which in oxides usually puts it 0.2 to 0.7 eV under the highest, and with nitrogen can put it further. Its conduction edge passes over up to as many empty levels that are spread over fewer than ten atoms.", "run_times": ["r²SCAN and HSE06 on the channel in our DFT code, 2 runs (3 to 12 atoms): 24 to 45 s each on 16 vCPUs (AMD EPYC, Intel Xeon).", "melt, quench and vibrations of the glass with PET-MAD, 6 runs (98 atoms): 808 to 2,066 s each on 4 vCPUs (AMD EPYC, Intel Xeon).", "r²SCAN relaxation of the glass in our DFT code, 6 runs (98 atoms): 106 to 384 s each on 16 vCPUs (AMD EPYC).", "levels of the glass in our DFT code, once with HSE06 and twice with dielectric-dependent PBE0, 6 runs (98 atoms): 179 to 394 s each on 16 vCPUs (AMD EPYC).", "melt and quench of the film with PET-MAD, 16 runs (130 atoms): 721 to 2,483 s each on 4 vCPUs (AMD EPYC, Intel Xeon).", "relaxation of the sheet on the film with PET-MAD and D3, 16 runs (166 atoms): 182 to 641 s each on 4 vCPUs (AMD EPYC, Intel Xeon).", "r²SCAN+rVV10 relaxation of the stack in our DFT code, 16 runs (166 atoms): 84 to 147 s each on 16 vCPUs (AMD EPYC, Intel Xeon)."]}